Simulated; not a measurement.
{"formula": "Sr2NI", "space_group": "R-3m", "property": "large polarons", "method": {"name": "r²SCAN+rVV10, by Fröhlich's model and Feynman's solution of it, from the band masses, the Born charges and the vibrations at Γ, with the response to a field in r²SCAN", "program": "dft", "known_error": "In our tests on six simple semiconductors and halides, the electrons' coupling lay within 20% of the value that follows from measurements in five (listed by Devreese, arXiv:cond-mat/0004497) and was half of it in CuCl (whose measured phonon we took from memory), and holes, edges of d or f bands and compounds of Pb, Bi or Po weren't tested."}, "notes": ["Spin–orbit coupling is left out. Where an edge is made of the levels of I, other than s levels, it can change that carrier's mass severalfold, and the other values change with the mass.", "Masses are in electron masses, at the polar phonons' energy from each band edge, and α is the Fröhlich coupling. The model leaves out short-range forces, which can trap a carrier whatever its α.", "Here k is in the reciprocal vectors of the cell that is given.", "The remaining notes are on the crystal's structure and ground state.", "The gap in r²SCAN+rVV10 is typically 20 to 30% too narrow, by our tests."], "values": {"electron_frohlich_coupling": 1.76, "electron_polaron_binding_meV": 69, "electron_polaron_mass_m_e": 0.72, "hole_frohlich_coupling": 6.54, "hole_polaron_binding_meV": null, "hole_polaron_mass_m_e": null, "mean_longitudinal_polar_phonon_meV": 38}, "structure": {"cell": {"a": 3.994, "c": 23.087}, "sites": [["Sr", "6c", 0, 0, 0.2765], ["N", "3a", 0, 0, 0], ["I", "3b", 0, 0, 0.5]], "relaxed_in": "r²SCAN+rVV10", "starting_structure": "a measured one from the Crystallography Open Database"}, "ground_state": {"method": "r²SCAN+rVV10", "program": "dft", "energy_above_hull_meV_per_atom": 0, "magnetic_order": "none"}, "notes_on_the_results": {"notes": ["ε∞ is 5.04 and ε₀ is 13.6, and 1/ε∞ − 1/ε₀, as a mean over directions, is 0.123. The longitudinal polar modes that screen most lie between 15 and 51 meV. One mean stands for them only roughly.", "Electrons, at the zone-boundary point k = (0, 0.5, 1): the conductivity mass is 0.50, and α uses ⟨√m⟩² = 0.54. Summed over the polar modes, α is 1.76, and with a mean phonon of 38 meV the length √(ħ/2mω) is 13.6 Å. The polaron is bound by 69.0 meV, and its mass is 0.72. With the band's anisotropy, the coupling adds to the polaron's mass, to first order, as α = 1.97 would in a round band. By direction and band, the masses run from about 0.35 to 1.5 or more, so one mass stands for them only roughly. Another valley at Γ, 0.15 eV further from the gap, is left out.", "Holes, at the zone-boundary point k = (0, 0.5, 1): the conductivity mass is 7.8, and α uses ⟨√m⟩² = 7.6, over 2 bands. Summed over the polar modes, α is 6.54, and with a mean phonon of 38 meV the length √(ħ/2mω) is 3.6 Å. The polaron is bound by 284 meV, and its mass is 190. With the band's anisotropy, the coupling adds to the polaron's mass, to first order, as α = 10.34 would in a round band. The bands' mixing, which is left out, would make the polaron heavier. By direction and band, the masses run from about 1.1 to 28 or more, so one mass stands for them only roughly. The polaron's binding and mass count as no value, since so strongly coupled a carrier may well trap itself and hop, which a large polaron's model doesn't describe. Many carriers would lie further from the edge than the band was followed, so the conductivity mass and the polaron's mass are rough.", "Each band within 0.12 eV of an edge is calculated out to 0.4 Å⁻¹ from it, and interpolated smoothly between the calculated directions. The conductivity mass is from the carriers' mean squared speed in those bands, by Boltzmann's weights. Their kT is set to two fifths of the phonons' energy, so that a parabolic band's current would be carried at that energy.", "For the coupling and the range of masses, a band is taken as a parabola in each direction, which understates α and the polaron's mass where it flattens further out. Where it doesn't reach the phonons' energy, the parabola is fitted where it comes nearest to that, and is rough. In the coupling, a split-off band counts by its Boltzmann factor at 300 K, or is left out if it's over 0.04 eV away and flat in some direction. A polaron's mass is the conductivity mass times the factor that Feynman's whole solution gives for the ellipsoid that best fits its band."]}, "run_times": {"this_property": ["r²SCAN+rVV10 finite-difference Γ-point phonons with their ground state (4 atoms, 196 k-points): 14 s on 16 vCPUs (AMD EPYC).", "r²SCAN DFPT permittivity and Born charges with their ground state (4 atoms, 196 k-points, further k-points of its own for the field's response): 24 s on 4 vCPUs (AMD EPYC).", "r²SCAN+rVV10 single point with band energies, 4 runs (4 atoms, 100 k-points): from 5 s (bands at 3 k-points) to 8 s (bands at 98 k-points) on 4 vCPUs (AMD EPYC), summing to 24 s.", "Together these used 6.9 vCPU-minutes."]}}